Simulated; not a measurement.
{"formula": "V4RuRh3", "space_group": "Pmc2_1", "property": "magnetic ground state among collinear orders", "method": {"name": "r²SCAN", "program": "dft", "known_error": "On metals of V to Ni other than oxides and halides in our tests, it told rightly whether a magnet has a net moment or is an antiferromagnet in 82 of 96, made strong magnets' net moments 14% too large on average, and gave moments to 13 of 22 that have no magnetic order. Its competing phases and elements may have used any of our builds. Put on one zero, their energies agreed within 0.13 meV per atom in nine of ten, but about one magnetic run in fifty ended in another state."}, "notes": ["The moments are spins alone, and a site's is that within a sphere whose radius is about 0.4 of its atom's shortest bond.", "A label such as V1 counts that element's sites, in the structure's order.", "Plain r²SCAN's moments in the antiferromagnetic metals that we tested were about right where the measured ones are large, but 1 to 2 μB too high where those are about 2 μB or less. Plain r²SCAN also gives moments, small or large, to many metals that have no magnetic order."], "caution": "Some of these results are doubtful; see the notes after them.", "structure": {"cell": {"a": 5.592, "b": 4.419, "c": 8.742}, "sites": [["V", "4c", 0.2451, 0.0637, 0], ["V", "4c", 0.2451, 0.4345, 0.2127], ["Ru", "2a", 0, 0.4317, 0.4666], ["Rh", "2a", 0, 0.0725, 0.7485], ["Rh", "2b", 0.5, 0.0736, 0.7487], ["Rh", "2b", 0.5, 0.4282, 0.4649]], "relaxed_in": "r²SCAN", "starting_structure": "a calculated one from the Alexandria database"}, "values": {"magnetic_order": "antiferromagnetic", "kind_of_order_is_decided_in_this_method": true, "net_moment_μB_per_formula_unit": 0.0, "site_moments_μB": {"V1": [0.88, -0.88], "V2": [0.83, -0.83], "Ru": [0.1, -0.1], "Rh1": [0.04, -0.04]}, "list_of_orders": [{"order": "spins opposed in none of the V1–V2 pairs at 2.48 Å, all of the V1–V1 pairs at 2.85 Å, 2/3 of the V1–V2 pairs at 3.35 Å, half of the V1–V1 pairs at 4.41 Å and all of the V2–V2 pairs at 4.41 Å", "energy_meV_per_magnetic_atom": -18.4}, {"order": "the ground state's order (spins opposed in none of the V1–V2 pairs at 2.48 Å, all of the V1–V1 pairs at 2.85 Å, 2/3 of the V1–V2 pairs at 3.35 Å, all of the V1–V1 pairs at 4.41 Å and half of the V2–V2 pairs at 4.41 Å)", "energy_meV_per_magnetic_atom": -15.1}, {"order": "spins opposed in none of the V1–V2 pairs at 2.48 Å, all of the V1–V1 pairs at 2.85 Å, 2/3 of the V1–V2 pairs at 3.35 Å, half of the V1–V1 pairs at 4.41 Å and half of the V2–V2 pairs at 4.41 Å", "energy_meV_per_magnetic_atom": -13.0}, {"order": "parallel spins (0.6 μB on V)", "energy_meV_per_magnetic_atom": 0}, {"order": "spins opposed in all of the V1–V2 pairs at 2.48 Å, none of the V1–V1 pairs at 2.85 Å, 1/3 of the V1–V2 pairs at 3.35 Å, half of the V1–V1 pairs at 4.41 Å and half of the V2–V2 pairs at 4.41 Å (0.6 μB on V)", "energy_meV_per_magnetic_atom": 34}]}, "ground_state": {"method": "r²SCAN", "program": "dft", "energy_above_hull_meV_per_atom": 1}, "notes_on_the_results": {"notes": ["By their coarse meshes of k-points, the list's energies can be several meV off.", "The crystal's relaxation began in space group Pmma with 16 atoms in the primitive cell, and didn't keep that symmetry.", "Spins are parallel out to 2.74 Å, and opposed in all of the V1–V1 pairs at 2.85 Å and in all of the V2–V2 pairs at 2.85 Å.", "No state is clearly lower than this one, of those found from 75 collinear starts. The list's distances and energies, per V, are from rougher runs with fewer k-points, on one structure close to the final one. With the full k-points, this state lies 15.4 meV per V below parallel spins. With the full k-points, and relaxed, the order that promised the most (at −18.4 in the rougher runs) lies 3.3 meV per V below this state. The list leaves out further states, from −11.3 up.", "Parallel spins gain 128 meV per V by a distortion that changes the crystal's symmetry, to which an opposed order led, and the comparison allows for that."]}}